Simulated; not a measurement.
{"film": "amorphous In–Zn oxide (In:Zn = 1:2)", "defect": "one added H", "method": "Plane-wave PAW DFT in VASP 6.6.1, with the potentials In_d, Ga_d_GW, Zn, O and H, at 450 eV, in a periodic amorphous cell of about 72 metal atoms, made self-consistent at the one k-point (¼, ¼, ¼). Each run begins with a rough one in PBEsol, which in a charged cell gives a BRMIX warning, as it starts from neutral atoms. Every run is a single point at a structure that r²SCAN relaxed in our DFT code, in a cell that a learned potential had quenched. A defect's structure is a minimum from a search about one site. It needn't be the lowest there, nor its charge the stable one. The cell has one defect for about 100 O, and a uniform background cancels any charge. Its O are matched to the perfect film's by the least movement, which also names any vacant site, and a distance from the defect is from the nearest of that site and its H. r²SCAN and LAK are meta-GGAs, and HSE06 is a screened hybrid. A shift is a core electron's binding energy, as XPS sees it, less its element's mean in the perfect cell. An initial-state shift has no hole, and is that of the depth of r²SCAN's 1s level, for the metals too. A shift with the hole comes from the cost in total energy of taking an electron from one atom's O 1s, In 3d, Ga 2p or Zn 2p shell and out of the cell, while the valence electrons relax, without spin, and the atoms and the other core electrons are held. That cost less the 1s level's depth is set against its mean over eight O, or two atoms of that metal, drawn at random from the perfect cell, and the difference is added to the initial-state shift. A defect's cell is aligned with the perfect one on the levels of the half of the atoms that lie furthest from the defect. The atoms described are any hydroxyl's O, the nearest metal to any H on metal and, where electrons are trapped, the nearby metal or pair of metals whose spheres gain most s electrons in r²SCAN. Beside an H, those must also match the metals that hold the electrons in our DFT code. If that leaves no O or no metal, the most changed one is added, which is that within 4 Å whose 1s level the defect moves most, up or down. In, Ga and Zn count as bonded to O within 2.65, 2.35 and 2.5 Å, and to H within 2.45, 2.2 and 2.25, and H to O within 1.3.", "film's_making": "The film is modelled by 7 cubic, periodic and stoichiometric cells of 156 atoms, with no surface and no hydrogen of their own. A learned potential cooled each from a melt, at 10 K/ps from 1,900 to 700 K, at no pressure. 1 more of this film's cells was dropped for beginning to crystallise. r²SCAN relaxed the cells to zero pressure, though a cube keeps a shear stress of about 1 GPa, and aged them: it put a vacancy (neutral, and +2) or a proton at each O, or a hydride beside each metal atom, relaxed, undid that and relaxed again, and kept any form that was over 0.04 eV lower with no O–O or metal–metal bond. A wider search can still find lower ones. A sputtered or ALD film isn't made so, and its structure may differ.", "known_errors": "An initial-state shift can have the wrong sign beside a defect: in our first 450 or so defects, r²SCAN's hole added 0.4 to 1.0 eV at a hydroxyl, and took 0.3 to 1.0 eV from a metal with trapped electrons, 0.2 ± 0.1 from a hydride's metal and 0.1 ± 0.2 from an O beside a vacancy. Beside a charged defect that was alone, with no free carriers, the shifts would be roughly 0.2 eV higher for each positive charge and lower for each negative one, which can be 100% of them, and that isn't added. The few drawn atoms leave the zero of the shifts with a hole unsure by about 0.04 eV, or 8% of a shift of 0.5 eV. In five defects' cells, a cutoff of 600 eV or four k-points moved r²SCAN's shifts by at most 0.01 eV, or 2% of their mean size. Between gases, such shifts were within about 5% of those of PySCF with all electrons, though each metal had only two or three gases. No larger cell was tried, and no second code has repeated a film.", "lab_check": "Against hydroxyls' measured O 1s shifts in eight crystalline hydroxides and oxyhydroxides, r²SCAN's were 14% (0.16 eV) off on average, mostly too small, which passes our bar of 25%. LAK's and HSE06's were 12% off. In amorphous InGaZnO₄, ZnGa₂O₄ and ZnAl₂O₄, seven separations of O 1s from a metal's line, less the same in that metal's own oxide, were 92% (0.23 eV) off in r²SCAN, which misses that bar, though the sources themselves scatter by 0.1 to 0.3 eV. The shifts of metal–metal bonds in GaSe and InSe had the right sign and were 33% too small, but are too few for a test. No shift at a vacancy or a hydride was checked.", "series": "XPS shifts: added H atoms in amorphous In–Zn oxide (In:Zn = 1:2)", "cell": {"name": "cell 4, site 146", "atoms_with_no_defect": "In24 Zn48 O84", "side_Å": 12.48, "film's_density_g/cm³": 6.17}, "charge": "−1", "hydrogen_is": "a hydroxyl", "atoms_within_4_Å_of_the_defect_or_described_below,_by_their_numbers_in_this_cell,_xyz_in_Å": "H 156: 0.00 0.00 0.00; O 92: 0.11 -0.70 -0.70; O 128: -0.31 1.25 1.18; Zn 33: 1.60 -1.78 0.25; Zn 66: -1.14 2.08 -0.45; Zn 61: 1.77 1.32 0.98; Zn 42: -0.33 -0.31 2.39; O 108: 1.62 -0.48 1.82; In 20: -2.07 -1.26 -0.65; In 17: 0.78 0.65 -2.38; O 146: -2.41 0.76 -0.90; O 115: -1.83 -1.30 1.48; O 152: 2.26 1.28 -0.93; O 127: 0.04 2.67 -1.90; O 104: 0.70 -3.04 1.48; O 74: -1.29 -3.24 -0.74; Zn 49: -1.19 -3.25 1.38; Zn 25: 0.16 -3.09 -2.21; O 132: 1.40 3.38 1.10; O 103: 3.47 -1.56 -0.50; Zn 37: 1.61 3.35 -0.98; In 6: -0.49 3.11 2.22; O 141: 1.54 -3.50 -1.03", "about_this_form": ["In r²SCAN this form's highest filled level lies over the conduction edge or within 0.3 eV of it, so in a larger cell the band may take its electrons.", "Its H is bonded as at charge +1, and metals nearby trap the two further electrons. Except in Ga-rich films with no In, such forms nearly always lie over their site's form at +1 in HSE06, even with the Fermi level at the conduction edge."], "atoms": [{"line": "O 1s of atom 92", "is": "a hydroxyl's O", "neighbours_(and_how_many_O_each_metal_has)": "Zn at 2.07 Å (5 O), In at 2.25 Å (5 O), In at 2.26 Å (4 O); H at 0.993 Å", "from_the_defect_Å": 0.99, "in_the_perfect_film": "Zn at 1.98 Å (4 O), In at 2.10 Å (5 O), Zn at 2.12 Å (5 O), In at 2.23 Å (5 O)", "moved_from_there_Å": 0.66, "initial-state_shift_in_r²SCAN_eV": 0.82, "of_which_the_change_from_the_perfect_film_eV": 0.64, "shift_with_the_hole_eV": {"r²SCAN": 1.33, "LAK": 1.45, "HSE06": 1.29}}, {"line": "In 3d of atom 17", "is": "a metal with a share of the trapped electrons", "neighbours": "O at 2.16, 2.21, 2.23 and 2.26 Å; nearest metal Zn at 2.63 Å", "from_the_defect_Å": 2.59, "in_the_perfect_film": "O at 2.10, 2.10, 2.13, 2.14 and 2.25 Å; nearest metal Zn at 2.95 Å", "moved_from_there_Å": 0.19, "s_electrons_gained_in_r²SCAN": 0.17, "initial-state_shift_in_r²SCAN_eV": 0.17, "of_which_the_change_from_the_perfect_film_eV": 0.15, "shift_with_the_hole_eV": {"r²SCAN": -0.55, "LAK": -0.58, "HSE06": -0.69}}], "other_atoms_within_4_Å": {"columns": "the atom (and its neighbours), its distance from the defect in Å, its initial-state shift in r²SCAN, and the change in that from the perfect film, in eV", "rows": ["O 128 (InZn3) 1.74 -0.49 0.03", "Zn 33 (5 O, was 4 O) 2.40 -0.32 -0.17", "Zn 66 (4 O) 2.42 -0.24 0.19", "Zn 61 (5 O) 2.42 -0.53 0.03", "Zn 42 (4 O) 2.43 -0.10 0.11", "O 108 (InZn3) 2.49 -0.28 -0.10", "In 20 (5 O) 2.51 0.12 0.10", "O 146 (In2Zn) 2.68 -0.16 -0.08", "O 115 (InZn3) 2.69 0.01 -0.16", "O 152 (In2Zn2, was In2Zn) 2.75 -0.30 0.17", "O 127 (InZn3) 3.28 -0.06 0.01", "O 104 (InZn3) 3.45 -0.45 -0.40", "O 74 (In2Zn3) 3.57 -0.07 0.04", "Zn 49 (5 O, was 4 O) 3.73 -0.04 -0.24", "Zn 25 (4 O, was 5 O) 3.80 0.03 0.19", "O 132 (In2Zn2) 3.82 -0.45 0.01", "O 103 (InZn3) 3.84 0.28 -0.14", "Zn 37 (4 O) 3.84 0.10 0.40", "In 6 (6 O, was 5 O) 3.85 -0.55 -0.18", "O 141 (Zn4, was InZn3) 3.96 -0.27 -0.10"]}, "initial-state_shifts_in_r²SCAN_of_the_cell's_83_O_other_than_a_hydroxyl's": {"mean_change_from_the_perfect_film_of_the_11_within_4_Å_eV": -0.07, "greatest_eV": {"here": 0.55, "at_the_same_sites_in_the_perfect_film": 0.56}, "number_over_+0.8_eV": {"here": 0, "at_the_same_sites_in_the_perfect_film": 0}}, "rough_addition_to_the_shifts_beside_the_defect_if_it_were_alone,_with_no_background_or_free_carriers,_as_a_point_charge_in_the_film's_calculated_static_permittivity_eV": -0.19, "mean_seconds_for_one_hole_on_16_vCPUs,_with_the_last_two_starting_from_r²SCAN's_orbitals": {"the start in PBEsol": 240, "r²SCAN": 436, "LAK": 439, "HSE06": 2349}, "run_times": ["r²SCAN ground state, with core levels and field gradients, in VASP, 2 runs (156 to 157 atoms): 675 to 748 s each on 16 vCPUs (AMD EPYC).", "single points with a core hole in r²SCAN, then LAK, then HSE06, in VASP, 2 runs (157 atoms): 3,160 to 3,771 s each on 16 vCPUs (AMD EPYC).", "LAK ground state, with core levels and field gradients, in VASP (157 atoms): 669 s on 16 vCPUs (Intel Xeon).", "HSE06 ground state, with core levels and field gradients, in VASP (157 atoms): 2,617 s on 16 vCPUs (AMD EPYC)."]}